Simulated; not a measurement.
{"formula": "Sr2Pt4InGa3", "space_group": "P-4m2", "property": "plasma frequency and Fermi velocity", "method": {"name": "r²SCAN", "program": "The DFT code and BoltzTraP2 26.3.1", "known_error": "In our tests on 28 metals, its plasma frequencies missed the measured ones by 13% in the median and were mostly too high, most of all in the magnets Fe and FeSn, at 1.7 and 2.6 times the measured."}, "notes": ["BoltzTraP2 interpolated the bands from 105 irreducible k-points. The sums over the Fermi surface are at 300 K, without spin–orbit coupling. The plasma frequency is Drude's, unscreened. All electrons are taken to have one mean free path λ, which isn't calculated. Correlations that make electrons heavier are left out."], "values": {"plasma_frequency_eV": 4.71, "rms_fermi_velocity_1e5_m_per_s": 6.33, "resistivity_times_mean_free_path_1e-16_ohm_m2": 14.6, "lowest_plasma_frequency_eV": 3.41, "highest_plasma_frequency_eV": 5.24, "resistivity_times_mean_free_path_along_best_axis_1e-16_ohm_m2": 11.5, "resistivity_times_mean_free_path_along_worst_axis_1e-16_ohm_m2": 31.2}, "structure": {"cell": {"a": 4.459, "c": 10.362}, "sites": [["Sr", "2g", 0, 0.5, 0.2388], ["Pt", "1a", 0, 0, 0], ["Pt", "1b", 0.5, 0.5, 0], ["Pt", "2g", 0, 0.5, 0.6414], ["In", "1c", 0.5, 0.5, 0.5], ["Ga", "1d", 0, 0, 0.5], ["Ga", "2g", 0, 0.5, 0.8828]], "relaxed_in": "r²SCAN", "starting_structure": "a calculated one from the Alexandria database"}, "ground_state": {"method": "r²SCAN", "program": "dft", "energy_above_hull_meV_per_atom": 12, "magnetic_order": "none"}, "notes_on_the_results": {"notes": ["The plasma frequency is 5.24 eV in the ab plane and 3.41 along c, with a root mean square of 4.71. On their own k-mesh, these sums have 0.44 states per eV and atom at the Fermi level.", "The resistivity times λ is 11.5 × 10⁻¹⁶ Ω m² in the ab plane and 31.2 along c, with a harmonic mean of 14.6."]}, "run_times": {"this_property": ["r²SCAN single point with band energies (10 atoms, 256 k-points, bands at 50 k-points): 32 s on 4 vCPUs (AMD EPYC).", "r²SCAN single point with band energies, 2 runs (10 atoms, 256 k-points): 14 s (bands at 105 k-points) and 34 s (bands at 320 k-points) on 16 vCPUs (AMD EPYC).", "BoltzTraP2, band interpolation and Boltzmann transport, 2 runs (10 atoms, 10 bands): 7 s (50 irreducible k-points) and 7 s (105 irreducible k-points) on 4 vCPUs (AMD EPYC).", "Together these used 16 vCPU-minutes."]}}